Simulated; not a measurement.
{"formula": "RbPu2F7", "space_group": "Cmmm", "property": "relaxed structure and formation energy", "method": {"name": "r²SCAN+U (U = 1 eV on Pu)", "program": "dft", "known_error": "On 18 oxides and halides of Np and Pu in our tests, each left out of the fit of its elements' energies, it missed measured formation enthalpies by 0.04 eV per atom on average, but, partly against estimated enthalpies, it put some halides 0.05 to 0.27 too low."}, "notes": ["A learned potential took the relaxation's first steps, and DFT finished it. No distortion of lower symmetry was looked for, except any that an order of spins or orbitals brings, so the crystal may be unstable against one.", "The values with spin–orbit coupling rest on a further run, with no atom moved and the spins started along c. All the others leave it out.", "The hull is built from a list of measured and predicted phases of these elements, in the same method. Most of those were relaxed by a learned potential and then loosely by DFT, which in a few left the potential's cell as it was.", "The energies of the metals with a U, and of O₂, F₂ and Cl₂, each have a shift that is fitted to measured formation enthalpies.", "The density takes Pu's mass number as 244.", "A label such as F1 counts that element's sites, in the structure's order.", "The formation energy is relative to bcc Rb, Pu's fitted energy and F₂'s fitted energy.", "Our list of phases has no other structure of this formula, so none was compared.", "The moments on plutonium are the spins alone, without the orbital moment, which opposes the spin and is usually as large or larger. The real moments on plutonium, and their order, may be quite different, or they may vanish. With five 5f electrons plutonium's real moment is about 1 μB at most, and with six it is zero, so a larger spin here doesn't mean a larger real moment.", "Plutonium has no stable isotope, so this crystal is radioactive.", "Its gap is called direct or indirect in the zone of the magnetic cell, which is twice as large as the crystal's primitive cell and folds its bands.", "The formation energy isn't corrected for spin–orbit coupling.", "In our tests on NpO₂ and PuO₂, the gap in r²SCAN+U was 0.9 to 1.4 eV too narrow (against the measured gaps in McCleskey et al., J. Appl. Phys. 113, 013515, 2013).", "With spin–orbit coupling a gap in r²SCAN+U is usually too narrow, so it needn't be nearer the real one than the gap without.", "r²SCAN+U can choose the wrong magnetic order, or give one to a crystal that really has none."], "caution": "Some of these results are doubtful; see the notes after them.", "values": {"formation_energy_eV_per_atom": -3.895, "energy_above_hull_meV_per_atom": 82, "band_gap_eV": 2.15, "gap_is_direct": true, "least_direct_gap_eV": 2.15, "density_g_per_cm3": 5.86, "volume_Å3_per_atom": 20.03, "magnetic_order": "antiferromagnetic", "kind_of_order_is_decided_in_this_method": true, "net_moment_μB_per_formula_unit": 0.0, "band_gap_with_spin_orbit_eV": 1.88, "dimensions_of_bonding": 3, "is_polar": false, "nearest_neighbours_Å": {"Pu–F": 2.28, "Rb–F": 3.18}, "neighbours": {"Rb": "10 F (8 at 3.18 and 2 at 3.47 Å)", "Pu": "7 F at 2.28 to 2.38 Å [PuF₇ pentagonal bipyramid]", "F1": "2 Pu at 2.30 Å (180° apart)", "F2": "2 Pu at 2.28 Å (170° apart) and 1 Rb at 3.47 Å", "F3": "2 Pu at 2.37 and 2.38 Å (112° apart) and 2 Rb at 3.18 Å"}, "shortest_distances_of_other_pairs_Å": {"Pu–Pu": 3.93}, "lowest_mixture_of_other_formulas": [{"formula": "RbPuF4", "space_group": "Pnma", "share_of_atoms": 0.6, "formation_energy_eV_per_atom": -3.809, "structure_is_by_analogy": true}, {"formula": "PuF3", "space_group": "P6_3cm", "share_of_atoms": 0.4, "formation_energy_eV_per_atom": -4.229, "structure_is_by_analogy": true}], "energy_above_that_mixture_meV_per_atom": 82}, "structure": {"cell": {"a": 7.362, "b": 11.957, "c": 4.551}, "sites": [["Rb", "2a", 0, 0, 0], ["Pu", "4j", 0, 0.3076, 0.5], ["F", "2c", 0.5, 0, 0.5], ["F", "4i", 0, 0.2905, 0], ["F", "8q", 0.1873, 0.145, 0.5]], "relaxed_in": "r²SCAN+U (U = 1 eV on Pu)", "before_relaxation": {"source": "a calculated one from the Alexandria database", "space_group": "Cmmm", "cell": {"a": 7.362, "b": 12.075, "c": 4.564}, "sites": [["Rb", "2a", 0, 0, 0], ["Pu", "4j", 0, 0.3097, 0.5], ["F", "2c", 0.5, 0, 0.5], ["F", "4i", 0, 0.2981, 0], ["F", "8q", 0.1868, 0.1464, 0.5]]}}, "notes_on_the_results": {"notes": ["Through its 7 F, Pu shares edges with 2 Pu, and corners with 3 Pu. That count leaves out Rb.", "Occupations of the f shells' natural orbitals, out of 1 for each spin, with U = 1 eV on Pu: Pu, majority 1.00, 0.99 × 4, 0.05, 0.04 and minority 0.04, 0.03 × 2, 0.02 × 2, 0.01 × 2. These 5f orbitals are found without spin–orbit coupling, which would mix them, so the real states are combinations of them.", "The electrons with a U may settle in several states, and this is the lowest that a search found in this cell."]}, "run_times": {"relaxation_and_ground_state": ["The learned potential PET-OMat, first guess at the structure, which DFT may not use (10 atoms): 7 s on 4 vCPUs (Intel Xeon).", "r²SCAN+U single point, 22 runs (spin-polarised): from 21 s (10 atoms, 45 k-points, light settings) to 2.4 min (10 atoms, 192 k-points) on 4 vCPUs (Intel Xeon), summing to 19 min.", "r²SCAN+U single point (20 atoms, 96 k-points, spin-polarised): 35 s on 16 vCPUs (Intel Xeon).", "r²SCAN+U search for the lowest filling of the orbitals, 2 runs (spin-polarised, light settings): 39 s (20 atoms, 2×2×2 k-mesh) and 87 s (10 atoms, 16 k-points) on 4 vCPUs (Intel Xeon).", "r²SCAN+U relaxation (10 atoms, 48 k-points, spin-polarised, 8 steps): 4.2 min on 4 vCPUs (Intel Xeon).", "r²SCAN+U single point with band energies, 3 runs (20 atoms, spin-polarised): from 23 s (3×3×3 k-mesh, bands at 10 k-points) to 45 s (96 k-points, bands at 54 k-points) on 16 vCPUs, summing to 92 s.", "r²SCAN+U+SOC single point with band energies, 2 runs (20 atoms, 3×3×3 k-mesh): 4.7 min (bands at 10 k-points) and 16 min (with a search for the band edges over many further k-points) on 16 vCPUs (Intel Xeon).", "Together these used 7.7 vCPU-hours."]}}